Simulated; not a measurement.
{"formula": "Nb2C", "space_group": "P-31m", "property": "lattice thermal conductivity", "of": {"temperature_K": 300}, "method": {"name": "the phonons' Boltzmann equation with three-phonon, four-phonon and isotope scattering but none by electrons, and wave-like tunnelling between branches, on forces from r²SCAN", "program": "The DFT code, phono3py 4.13 and FourPhonon 1.3, with our own scripts for the force constants", "known_error": "In our test on six metals, against the lattice's part in published calculations that have the electrons' scattering, three came within 15% and three were about 2 to 4 times too high, and four carbides and nitrides that we checked for their high values were 4 to 9 times too high."}, "notes": ["The conductivity is a mean over directions, for the perfect lattice as it is at 0 K, whether or not that survives to this temperature.", "The force constants were fitted to the forces in 100 randomly displaced supercells, without the long-range forces of Born charges, which need a gap.", "In r²SCAN the crystal has no gap, or one of under 0.1 eV. Heat that electrons carry, which is most of a good metal's, is left out, and so is their scattering of phonons. In our test, InAs, InSb and black phosphorus, whose calculated gaps are under 0.1 eV, came within 13% of their measured conductivities. Cu, TiC and θ-TaN came within 15% of the lattice's part in published calculations that have that scattering, but W was 4 times as high. Al was about 2 to 3.5 times as high as published even without it. TiN, HfN, TaC and NbC, which were checked for their high values, were 4 to 9 times as high as published lattice parts.", "The strongest bonds set the cubic forces' share, which says little of a loosely held atom.", "The carriers' medians are weighted by the heat that each mode carries, and that of the free path needn't be the product of the other two. These medians follow whichever modes still carry the heat, so more scattering can raise them.", "Branches are counted from the lowest at each wavevector.", "The phonons' mesh has 1,331 wavevectors, and a listed mode's share of the heat is that of all its equivalent wavevectors together. The modes nearest Γ also stand for the longer waves that the mesh misses, so their shares, and those of the lowest frequencies, depend on the mesh.", "The grains' walls are taken to scatter every phonon.", "The heat capacity and the diffusivity too are the vibrations' alone.", "The supercells' electrons are smeared by 0.2 eV, which weakens any anomaly that comes from the Fermi surface.", "Wavevectors q are in the reciprocal axes of the conventional cell."], "caution": "Some of these results are doubtful; see the notes after them.", "values": {"conductivity_W_per_m_K": 46, "conductivity_by_axis_W_per_m_K": {"a": 45, "b": 45, "c": 48}, "isotopically_pure_conductivity_W_per_m_K": 46, "conductivity_in_100_nm_grains_W_per_m_K": 22, "lattice_thermal_diffusivity_mm2_per_s": 20, "isochoric_heat_capacity_MJ_per_m3_K": 2.33, "heat_carriers": {"median_free_path_nm": 98, "median_speed_km_per_s": 2.4, "median_lifetime_ps": 50, "percent_of_heat_capacity_that_carries_half_the_heat": 5.9}, "frequency_below_which_heat_is_carried_cm-1": {"50%": 131, "90%": 208}, "percent_of_heat_by_frequency_cm-1": {"0 to 50": 10, "50 to 75": 6, "75 to 100": 14, "100 to 125": 16, "125 to 150": 15, "150 to 175": 14, "175 to 200": 13, "200 to 225": 7, "225 to 250": 4, "over 250": 2}, "percent_of_heat_by_branch": {"1": 14, "2": 20, "3": 24, "4": 7, "5": 6, "6": 4, "7 to 27": 25}, "modes_that_carry_the_most_heat": [{"branch": 3, "at": "q = (1/11, 0, 0)", "equivalent_wavevectors": 6, "frequency_cm-1": 47, "speed_km_per_s": 7.1, "lifetime_ps": 70, "percent_of_heat": 2.0}, {"branch": 3, "at": "q = (1/11, 0, 1/11)", "equivalent_wavevectors": 12, "frequency_cm-1": 63, "speed_km_per_s": 6.8, "lifetime_ps": 36, "percent_of_heat": 1.7}, {"branch": 3, "at": "q = (0, 0, 1/11)", "equivalent_wavevectors": 2, "frequency_cm-1": 45, "speed_km_per_s": 7.2, "lifetime_ps": 140, "percent_of_heat": 1.5}, {"branch": 2, "at": "q = (1/11, 0, 1/11)", "equivalent_wavevectors": 12, "frequency_cm-1": 36, "speed_km_per_s": 4.1, "lifetime_ps": 80, "percent_of_heat": 1.4}, {"branch": 3, "at": "q = (2/11, 0, 1/11)", "equivalent_wavevectors": 12, "frequency_cm-1": 98, "speed_km_per_s": 6.0, "lifetime_ps": 47, "percent_of_heat": 1.3}, {"branch": 3, "at": "q = (1/11, 0, 2/11)", "equivalent_wavevectors": 12, "frequency_cm-1": 95, "speed_km_per_s": 6.1, "lifetime_ps": 43, "percent_of_heat": 1.2}, {"branch": 2, "at": "q = (1/11, 0, 0)", "equivalent_wavevectors": 6, "frequency_cm-1": 28, "speed_km_per_s": 4.2, "lifetime_ps": 110, "percent_of_heat": 1.2}, {"branch": 3, "at": "q = (2/11, 1/11, 0)", "equivalent_wavevectors": 12, "frequency_cm-1": 116, "speed_km_per_s": 5.7, "lifetime_ps": 46, "percent_of_heat": 1.1}], "heat_capacity_weighted_anharmonic_linewidth_percent_of_frequency": 0.1, "cubic_forces_at_classical_thermal_displacements_percent_of_harmonic": 12, "four_phonon_percent_of_heat_carrying_phonons_scattering": 9, "tunnelling_percent_of_conductivity": 0}, "measured": ["Measured on Nb2C (hcp, P63/mmc): thermal conductivity 17 W/(m K) (296 K)."], "structure": {"cell": {"a": 5.431, "c": 4.949}, "sites": [["Nb", "6k", 0.3376, 0, 0.2491], ["C", "1a", 0, 0, 0], ["C", "2d", "1/3", "2/3", 0.5]], "relaxed_in": "r²SCAN", "starting_structure": "a calculated one from the Materials Cloud three-dimensional crystals database, as copied in the data set Massive Atomic Diversity"}, "ground_state": {"method": "r²SCAN", "program": "dft", "energy_above_hull_meV_per_atom": 21, "magnetic_order": "none"}, "notes_on_the_results": {"notes": ["Its phonons live so long that scattering by electrons, which is left out, may well dominate. So the conductivity may be several times too high, and fall too fast with temperature.", "The conductivity would be 11% higher without four-phonon scattering, and 1% lower in the relaxation-time approximation.", "Our own correction for the longest sound waves, which phono3py's mesh samples poorly, gives 5% of the conductivity.", "A separate calculation of its harmonic spectrum, by frozen waves, found no imaginary mode at its own wavevectors.", "The remaining notes are on the crystal's structure and ground state.", "The crystal lies 21 meV per atom above another structure of this formula, one from the Materials Project in space group Pnma."]}, "run_times": {"this_property": ["Drawing of randomly displaced supercells: 1 s on 4 vCPUs (Intel Xeon).", "r²SCAN single point, 104 runs: from 11 s (27 atoms, 60 k-points) to 70 s (45 atoms, 80 k-points) on 16 vCPUs, summing to 45 min.", "phono3py and FourPhonon, phonon Boltzmann transport with three-phonon scattering and randomly sampled four-phonon processes, after a fit of force constants to given forces (9 atoms, 1,331 three-phonon q-points): 4.2 min on 16 vCPUs (AMD EPYC).", "Together these used 13 vCPU-hours."]}}